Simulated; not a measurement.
{"formula": "BaTb2NiO5", "space_group": "Immm", "property": "altermagnetism and spin splitting", "method": {"name": "r²SCAN+U (U = 2.4 eV on Ni)", "program": "our DFT code", "known_error": "Its classing of a given order agreed with a second analysis for all 137 antiferromagnets in our tests, so it is as sure as the calculated order and structure."}, "notes": ["These values belong to the calculated collinear order, which may well not be the real one, and another order would have others.", "The class leaves out the moments of the 4f electrons that are held in the core, and so holds only while those have no order of their own.", "The remaining notes are on the crystal's structure and ground state.", "Tb is calculated as trivalent, with its 4f electrons held in the core, so their moment and levels are left out. Its PAW file is pslibrary's, regenerated with an added f projector that was set by agreement with VASP.", "Tb's filled 4f level can really lie above the anions' bands, and narrow the gap greatly.", "In our tests on oxides of divalent Mn or Ni, the gap in r²SCAN with a U was mostly too narrow, by up to 1.8 eV.", "r²SCAN+U can choose the wrong magnetic order, or give one to a crystal that really has none."], "structure": {"cell": {"a": 3.775, "b": 5.781, "c": 11.396}, "sites": [["Ba", "2a", 0, 0, 0], ["Tb", "4j", 0.5, 0, 0.2971], ["Ni", "2c", 0.5, 0.5, 0], ["O", "2d", 0.5, 0, 0.5], ["O", "8l", 0, 0.2401, 0.3512]], "relaxed_in": "r²SCAN+U (U = 2.4 eV on Ni)", "starting_structure": "a calculated one from the Materials Project"}, "values": {"is_altermagnet_without_4f_moments": false, "largest_spin_moment_within_a_sphere_without_4f_moments_μB": 1.61}, "ground_state": {"method": "r²SCAN+U", "program": "our DFT code", "energy_above_hull_meV_per_atom": 3, "magnetic_order_without_4f_moments": "antiferromagnetic"}, "notes_on_the_results": {"notes": ["In the calculated order, spins are opposed in all of the Ni–Ni pairs at 3.78 Å. The real crystal's pattern can be another.", "It isn't an altermagnet, since a translation takes one spin's atoms to the other's, which makes the two spins' bands the same at every k-point. None of the orders that were searched is one."]}}